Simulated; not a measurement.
{"formula": "YHfCu", "space_group": "I4/mmm", "property": "plasma frequency and Fermi velocity", "method": {"name": "r²SCAN", "program": "The DFT code and BoltzTraP2 26.3.1", "known_error": "In our tests on 28 metals, its plasma frequencies missed the measured ones by 13% in the median and were mostly too high, most of all in the magnets Fe and FeSn, at 1.7 and 2.6 times the measured."}, "notes": ["BoltzTraP2 interpolated the bands from 161 irreducible k-points. The sums over the Fermi surface are at 300 K, without spin–orbit coupling. The plasma frequency is Drude's, unscreened. All electrons are taken to have one mean free path λ, which isn't calculated. Correlations that make electrons heavier are left out."], "values": {"plasma_frequency_eV": 1.58, "rms_fermi_velocity_1e5_m_per_s": 2.43, "resistivity_times_mean_free_path_1e-16_ohm_m2": 52.0, "lowest_plasma_frequency_eV": 1.44, "highest_plasma_frequency_eV": 1.64, "resistivity_times_mean_free_path_along_best_axis_1e-16_ohm_m2": 47.1, "resistivity_times_mean_free_path_along_worst_axis_1e-16_ohm_m2": 65.6}, "structure": {"cell": {"a": 4.445, "c": 13.475}, "sites": [["Y", "4e", 0, 0, 0.1859], ["Hf", "4c", 0, 0.5, 0], ["Cu", "4e", 0, 0, 0.388]], "relaxed_in": "r²SCAN", "starting_structure": "a calculated one from the Alexandria database"}, "ground_state": {"method": "r²SCAN", "program": "dft", "energy_above_hull_meV_per_atom": 67, "magnetic_order": "none"}, "notes_on_the_results": {"notes": ["The plasma frequency is 1.64 eV in the ab plane and 1.44 along c, with a root mean square of 1.58. On their own k-mesh, these sums have 0.36 states per eV and atom at the Fermi level.", "The resistivity times λ is 47.1 × 10⁻¹⁶ Ω m² in the ab plane and 65.6 along c, with a harmonic mean of 52.0."]}, "run_times": {"this_property": ["r²SCAN single point with band energies, 2 runs (6 atoms, 400 k-points): 16 s (bands at 65 k-points) and 23 s (bands at 161 k-points) on 4 vCPUs (Intel Xeon).", "r²SCAN single point with band energies (6 atoms, 400 k-points, bands at 320 k-points): 17 s on 16 vCPUs (Intel Xeon).", "BoltzTraP2, band interpolation and Boltzmann transport, 2 runs (6 atoms, 5 bands): 4 s (65 irreducible k-points) and 4 s (161 irreducible k-points) on 4 vCPUs (AMD EPYC).", "Together these used 7.7 vCPU-minutes."]}}